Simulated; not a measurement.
{"formula": "NiSc6Se5", "space_group": "C2/m", "property": "band gap", "method": {"name": "HSE06, without phonons or spin–orbit coupling", "program": "dft", "known_error": "In our tests HSE06 closed several narrow gaps, of up to 0.3 eV, and an optical one of 0.75 eV. A zero can also be false where the real crystal has a lower symmetry."}, "notes": ["The calculation keeps the crystal's symmetry, so it could miss a gap that needs orbitals or charges to order, or atoms to pair."], "values": {"band_gap_eV": 0.0}, "structure": {"cell": {"a": 6.702, "b": 11.586, "c": 6.692, "beta": 109.55}, "sites": [["Ni", "2a", 0, 0, 0], ["Sc", "4i", 0.2244, 0, 0.7684], ["Sc", "8j", 0.2264, 0.1509, 0.229], ["Se", "2d", 0, 0.5, 0.5], ["Se", "4g", 0, 0.3342, 0], ["Se", "4h", 0, 0.1752, 0.5]], "relaxed_in": "r²SCAN", "starting_structure": "a guess, made by putting other elements into another crystal's structure, and relaxing or resizing it with learned potentials"}, "ground_state": {"method": "r²SCAN", "program": "dft", "energy_above_hull_meV_per_atom": 0, "band_gap_eV": 0.0, "magnetic_order": "none"}, "notes_on_the_results": {"notes": ["The valence and conduction bands overlap, by at least 0.22 eV."]}, "run_times": {"this_property": ["HSE06 single point with band energies (12 atoms, 4×4×4 k-mesh, bands at 8 k-points): 47 s on 16 vCPUs (AMD EPYC).", "HSE06 single point (12 atoms, 4×4×4 k-mesh): 29 s on 16 vCPUs (AMD EPYC).", "Together these used 20 vCPU-minutes."]}}